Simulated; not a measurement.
{"formula": "RbZn2(BO3)Cl2", "space_group": "R32", "property": "point defect", "of": {"defect": "Rb vacancy"}, "method": {"name": "r²SCAN supercell at one k-point, searched from several starting structures in PBEsol, corrected for its size, and set against HSE06's band edges", "program": "VASP 6.6.1, with our DFT code for the band edges and the permittivity, and pydefect 0.10.1 for the correction", "known_error": "This sort of defect wasn't checked systematically, but donors' levels deeper than 0.1 eV were 0.4 eV from measured ones on average, and anion vacancies' 0.6 eV, and localised holes were up to 0.8 eV too deep; formation energies were 0.5 eV off for Schottky and Frenkel pairs, nearly all in halides, and a like calculation of neutral oxygen vacancies was 0.8 eV off."}, "notes": ["Charges from +1 to −1 were calculated, in a supercell of 54 atoms whose images lie 9.9 Å apart. There, at one mean-value k-point, away from Γ, VASP relaxed eight defect structures with PBEsol, and then, with r²SCAN, the best at each charge that the defect held. A relaxation stops, often at its first step in the second functional, once it is predicted to gain under 4 meV more in the first or 8 meV in the second, and that gain is counted. One that runs out of steps may have up to 50 meV left. The size correction (after Kumagai and Oba) uses a static permittivity of 4.5 to 5.2 by axis.", "The remaining notes are on the crystal's structure and ground state.", "The gap in r²SCAN is typically 20 to 30% too narrow, by our tests."], "caution": "Some of these results are doubtful; see the notes after them.", "values": {"host_band_gap_eV": 5.61, "stable_charges": [1, 0, -1], "transition_levels": [{"charges": "+1/0", "above_valence_band_eV": null, "below_conduction_band_eV": null}, {"charges": "0/-1", "above_valence_band_eV": 1.29, "below_conduction_band_eV": 4.32, "kind": "hole localised at the defect"}], "formation_energy_with_fermi_level_at_valence_band_top_eV": {"+1": 1.73, "0": 1.93, "-1": 3.21}, "formation_energy_with_fermi_level_in_mid_gap_eV": 0.41, "growth_for_these_energies": {"favours_the_defect": "most", "chemical_potentials_from_elements_at_0_K_eV": {"Rb": -3.56}, "in_equilibrium_with": ["Cl₂ gas at 1000 K and 1 bar", "solid ZnO from the Materials Project", "solid Zn₄B₆O₁₃ from the Materials Project", "solid ZnCl₂ from the Materials Project"]}, "opposite_growth": {"chemical_potentials_from_elements_at_0_K_eV": {"Rb": -2.07}, "in_equilibrium_with": ["elemental Zn", "solid ZnO from the Materials Project", "solid Zn₄B₆O₁₃ from the Materials Project", "solid RbCl from the Materials Project"], "adds_to_formation_energy_eV": 1.49}, "unpaired_electrons": {"+1": 0, "0": 1, "-1": 0}, "capture_of_a_carrier": {"charge_before": 0, "captures": "electron", "zero_phonon_line_eV": 4.32, "relaxation_energy_eV": 1.62, "mean_phonon_energy_meV": 54, "huang_rhys_factor": null, "classical_barrier_to_nonradiative_capture_eV": 1.13, "emission_peak_if_radiative_eV": 2.7, "emission_width_at_300_K_eV": 0.79}}, "structure": {"cell": {"a": 4.972, "c": 27.379}, "sites": [["Rb", "3a", 0, 0, 0], ["Zn", "6c", 0, 0, 0.1926], ["B", "3b", 0, 0, 0.5], ["O", "9e", 0.7236, 0, 0.5], ["Cl", "6c", 0, 0, 0.275]], "relaxed_in": "r²SCAN", "starting_structure": "a calculated one from the Open Quantum Materials Database"}, "ground_state": {"method": "r²SCAN", "program": "our DFT code", "energy_above_hull_meV_per_atom": 0, "magnetic_order": "none"}, "notes_on_the_results": {"notes": ["Aligned by the mean electrostatic potential, HSE06's valence-band top lies 0.90 eV below r²SCAN's, and its conduction-band bottom 0.34 eV above r²SCAN's, whose gap is 4.37 eV with the supercell's settings. Unless it is said below, a deep level stays put while those edges move, so its depth changes by that edge's shift.", "The level (+1/0) isn't settled, since if the localised hole comes out too deep, it comes out too near the valence band. The crossing (+1/−1) doesn't depend on that, and lies 0.74 eV above the valence-band top. At the level (0/−1) the hole is localised on and around one Cl (one with 2 Rb and 1 Zn neighbours). Its energy is taken from the orbital that it empties, in the distorted cell with that orbital filled, since r²SCAN would spread it out, and moves with the valence-band top from r²SCAN to HSE06.", "At a charge of −1, its 6 nearest Cl (at first 3.28 Å away) move about 0.15 Å outwards. At a charge of +1, one Cl atom nearby moves 1.3 Å towards the site, and then has 1 Cl at 1.98 Å, while one other Cl atom moves 1.3 Å towards the site. At a charge of 0 the defect has the localised hole. 57% of its orbital is on one Cl, with 30% on one O nearby. The Cl's bond to Zn, of 2.22 Å, lengthens by 0.11 Å, and its 2 bonds to Rb, of 3.22 Å, lengthen by between 0.22 and 0.54 Å. The Cl moves 0.83 Å relative to those neighbours. Of the atoms that hold it, one Cl and one O close from 3.46 to 2.58 Å.", "At a charge of 0 the defect can capture an electron from the conduction-band bottom, which frees 4.32 eV. The atoms then move, by 10.3 amu^½ Å in mass-weighted distance, and give 1.62 eV to phonons, so the emission peaks at 2.70 eV. Of that relaxation, 0.38 eV is the correction for the cell's size, mostly for the ions' polarisation beyond it. The motion and its forces are only those within the cell. By the forces that set off that motion, the phonons' mean energy is 54 meV, and so the Huang–Rhys factor is 30. That makes the band 0.69 eV wide at half its height in the cold, and 0.79 eV at 300 K. The two states' parabolas cross 1.1 eV up, which is the classical barrier to capture without light. Any error in HSE06's gap passes into these energies. Stiff modes rule the phonons' mean energy, and far softer ones the atoms' motion, so that Huang–Rhys factor can't be trusted. In our tests in GaN, this method's emission peaks were 0.15 to 0.9 eV too low.", "By this method a hole also traps itself in the perfect crystal, by 0.42 eV, so no more than the rest of its depth binds it to the defect.", "These numbers aren't settled, and are only for information. Counted from the valence-band top, the runs put the level (+1/0) at 0.20 eV.", "Cl₂ and O₂ are taken as no richer than at 1000 K and 1 bar, and all else is at 0 K. With the Fermi level less than 2.39 eV below the conduction-band bottom its energy is below zero, so it would form until it had pushed the Fermi level back.", "Only the nearest neighbours are listed, so longer bonds may be left out. HSE06 often makes so wide a gap too narrow, by a few tenths of an eV or, in the widest, by over 2 eV, so levels may lie further from one edge or both than is given, and one just inside the true gap may be missed. The edges' error also passes into the formation energies of charged states, and of those with a shallow or localised carrier."]}, "run_times": {"this_property": ["Our DFT code, r²SCAN single point (9 atoms, 49 k-points): 8 s on 4 vCPUs (AMD EPYC).", "Our DFT code, HSE06 single point with band energies (9 atoms, 32 k-points, bands at 1 k-point): 23 s on 16 vCPUs (AMD EPYC).", "Our DFT code, r²SCAN single point with band energies (9 atoms, 108 k-points, bands at 4 k-points): 10 s on 4 vCPUs (AMD EPYC).", "Our DFT code, r²SCAN DFPT Γ-point phonons, permittivity and Born charges with their ground state (9 atoms, 49 k-points, further k-points of its own for the field's response): 23 s on 16 vCPUs (AMD EPYC).", "pydefect, finite-size charge corrections, 18 runs: 2 to 6 s each on 4 vCPUs, summing to 56 s.", "Its runs, timed or not, include those on the perfect crystal, and any on an element, but not those behind its hull of competing phases."]}}